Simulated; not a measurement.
{"formula": "K3AuSn4", "space_group": "Pmmn", "property": "large polarons", "method": {"name": "r²SCAN, by Fröhlich's model and Feynman's solution of it, from the band masses, the Born charges and the vibrations at Γ", "program": "dft", "known_error": "In our tests on six simple semiconductors and halides, the electrons' coupling lay within 20% of the value that follows from measurements in five (listed by Devreese, arXiv:cond-mat/0004497) and was half of it in CuCl (whose measured phonon we took from memory), and holes, edges of d or f bands and compounds of Pb, Bi or Po weren't tested."}, "notes": ["Spin–orbit coupling is left out. Where an edge is made of the levels of Au or Sn, other than s levels, it can change that carrier's mass severalfold, and the other values change with the mass.", "Masses are in electron masses, at the polar phonons' energy from each band edge, and α is the Fröhlich coupling. The model leaves out short-range forces, which can trap a carrier whatever its α.", "Here k is in the reciprocal vectors of the cell that is given.", "The remaining notes are on the crystal's structure and ground state.", "In an intermetallic compound, boride, carbide or silicide of a transition metal, the gap in r²SCAN can be too wide as well as too narrow."], "caution": "Some of these results are doubtful; see the notes after them.", "structure": {"origin_choice": 2, "cell": {"a": 6.995, "b": 12.625, "c": 6.582}, "sites": [["K", "2a", 0.25, 0.25, 0.0616], ["K", "4e", 0.25, 0.005, 0.6698], ["Au", "2b", 0.25, 0.75, 0.8142], ["Sn", "4e", 0.25, 0.6268, 0.1665], ["Sn", "4f", 0.5257, 0.25, 0.5391]], "relaxed_in": "r²SCAN", "starting_structure": "a calculated one from the Materials Project"}, "values": {"electron_frohlich_coupling": null, "electron_polaron_binding_meV": null, "electron_polaron_mass_m_e": null, "hole_frohlich_coupling": null, "hole_polaron_binding_meV": null, "hole_polaron_mass_m_e": null, "mean_longitudinal_polar_phonon_meV": null}, "ground_state": {"method": "r²SCAN", "program": "dft", "energy_above_hull_meV_per_atom": 0, "magnetic_order": "none"}, "notes_on_the_results": {"notes": ["A polar vibration is so soft that the coupling depends on small errors in the forces. The lowest polar one lies at 42 cm⁻¹, and its kinetic energy is 55% Au and 41% Sn. Adding (2.5 meV)² to the square of each vibration's energy changes the coupling by more than our limit of 8%.", "ε∞ is 11.89 and ε₀ is 16.0, and 1/ε∞ − 1/ε₀, as a mean over directions, is 0.0255. The longitudinal polar modes that screen most lie between 6 and 16 meV. Of all this, only ε∞ counts as a value.", "Electrons, at the zone-boundary point k = (0.5, 0.5, 0): the conductivity mass is 0.33, and α uses ⟨√m⟩² = 0.37, over 2 bands. Summed over the polar modes, α is 0.63, and with a mean phonon of 10 meV the length √(ħ/2mω) is 31.8 Å. The polaron is bound by 6.4 meV, and its mass is 0.37. By direction and band, the masses run from about 0.17 to 0.98 or more, so one mass stands for them only roughly. Another valley at Γ, 0.10 eV further from the gap, is left out. None of these numbers for the electrons counts as a value, since they rest on that soft vibration.", "Holes, at the zone-boundary point k = (0.5, 0.5, 0.5): the conductivity mass is 0.46, and α uses ⟨√m⟩² = 0.60, over 2 bands. Summed over the polar modes, α is 0.93, and with a mean phonon of 10 meV the length √(ħ/2mω) is 25.1 Å. The polaron is bound by 9.4 meV, and its mass is 0.57. With the band's anisotropy, the coupling is taken to add to the polaron's mass as α = 1.17 would in a round band. By direction and band, the masses run from about 0.26 to 9.6 or more, so one mass stands for them only roughly. None of these numbers for the holes counts as a value, since they rest on that soft vibration, and since in r²SCAN another valley at Γ, or a flat stretch of the band, lies within 0.05 eV of their edge, and the model leaves that out.", "With so narrow a calculated gap, ε∞ and a light band's mass can be far off, and the polarons' values with them."]}, "run_times": {"this_property": ["r²SCAN DFPT Γ-point phonons, permittivity and Born charges with their ground state (16 atoms, 64 k-points, 240-point k-mesh for the field's response in a reduced basis): 30 min on 16 vCPUs (AMD EPYC).", "r²SCAN DFPT permittivity and Born charges with their ground state (16 atoms, 280 k-points, further k-points of its own for the field's response): 9.1 min on 16 vCPUs (AMD EPYC).", "r²SCAN single point with band energies, 2 runs (16 atoms, 48 k-points, bands at 56 k-points): 32 to 41 s each on 16 vCPUs (Intel Xeon).", "r²SCAN single point with band energies, 4 runs (16 atoms, 48 k-points): from 30 s (bands at 1 k-point) to 37 s (bands at 8 k-points) on 4 vCPUs (Intel Xeon), summing to 2.3 min.", "Together these used 11 vCPU-hours."]}}